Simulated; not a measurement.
{"formula": "Ca(OH)Cl", "space_group": "P6_3mc", "property": "point defect", "of": {"defect": "interstitial O"}, "method": {"name": "r²SCAN supercell at one k-point, searched from several starting structures in PBEsol, corrected for its size, and set against HSE06's band edges", "program": "VASP 6.6.1, with our DFT code for the band edges and the permittivity, and pydefect 0.10.1 for the correction"}, "notes": ["Charges from +2 to −2 were calculated, in a supercell of 56 atoms whose images lie 10.2 Å apart. There, at one mean-value k-point, away from Γ, VASP relaxed 16 defect structures with PBEsol, and then, with r²SCAN, the best at each charge that the defect held. A relaxation stops, often at its first step in the second functional, once it is predicted to gain under 4 meV more in the first or 8 meV in the second, and that gain is counted. One that runs out of steps may have up to 50 meV left. The size correction (after Kumagai and Oba) uses a static permittivity of 6.2 to 7.0 by axis.", "The remaining notes are on the crystal's structure and ground state.", "The gap in r²SCAN is typically 20 to 30% too narrow, by our tests."], "caution": "Some of these results are doubtful; see the notes after them.", "values": {"host_band_gap_eV": 6.89, "stable_charges": [1, 0, -1, -2], "further_charges_may_be_stable": true, "transition_levels": [{"charges": "+1/0", "above_valence_band_eV": 0.97, "below_conduction_band_eV": 5.93}, {"charges": "0/-1", "above_valence_band_eV": 3.23, "below_conduction_band_eV": 3.66}, {"charges": "-1/-2", "above_valence_band_eV": 3.59, "below_conduction_band_eV": 3.3}], "formation_energy_with_fermi_level_at_valence_band_top_eV": {"+1": 1.46, "0": 2.43, "-1": 5.66, "-2": 9.25}, "formation_energy_with_fermi_level_in_mid_gap_eV": 2.21, "growth_for_these_energies": {"favours_the_defect": "most", "chemical_potentials_from_elements_at_0_K_eV": {"O": -1.1}, "in_equilibrium_with": ["O₂ gas at 1000 K and 1 bar"]}, "opposite_growth": {"chemical_potentials_from_elements_at_0_K_eV": {"O": -2.64}, "in_equilibrium_with": ["H₂ gas at 1000 K and 1 bar", "solid CaO from the Materials Project", "solid Ca₄OCl₆ from the Materials Project"], "adds_to_formation_energy_eV": 1.54}, "unpaired_electrons": {"+1": 1, "0": 0, "-1": 1, "-2": 0}, "capture_of_a_carrier": {"charge_before": -2, "captures": "hole", "zero_phonon_line_eV": 3.59, "relaxation_energy_eV": 1.53, "mean_phonon_energy_meV": 42, "huang_rhys_factor": null, "classical_barrier_to_nonradiative_capture_eV": null, "emission_peak_if_radiative_eV": 2.06, "emission_width_at_300_K_eV": 0.73}}, "structure": {"cell": {"a": 3.866, "c": 9.81}, "sites": [["Ca", "2b", "1/3", "2/3", 0], ["O", "2a", 0, 0, 0.0667], ["H", "2a", 0, 0, 0.1652], ["Cl", "2b", "1/3", "2/3", 0.3164]], "relaxed_in": "r²SCAN", "starting_structure": "a calculated one from the Materials Project"}, "ground_state": {"method": "r²SCAN", "program": "our DFT code", "energy_above_hull_meV_per_atom": 0, "magnetic_order": "none"}, "notes_on_the_results": {"notes": ["Aligned by the mean electrostatic potential, HSE06's valence-band top lies 0.62 eV below r²SCAN's, and its conduction-band bottom 0.17 eV above r²SCAN's, whose gap is 6.11 eV with the supercell's settings. Unless it is said below, a deep level stays put while those edges move, so its depth changes by that edge's shift.", "At a charge of −2, it has 4 Ca at 2.25 Å and 1 H at 2.71 Å, and one Ca atom has moved 1.1 Å towards it. At a charge of −1, with one unpaired electron and 79% of the atoms' spin on one O, it has 4 Ca at 2.35 to 2.71 Å, 3 O at 2.38 to 2.75 Å and 3 H at 2.41 to 2.71 Å, and one Ca atom has moved 0.9 Å towards it. At a charge of 0, it has 1 H at 0.98 Å. At a charge of +1, with one unpaired electron and 74% of the atoms' spin on two O, it has 1 H at 1.04 Å.", "From its element at 0 K, whatever else that would form, it costs 1.10 eV less.", "At a charge of −2 the defect can capture a hole from the valence-band top, which frees 3.59 eV. The atoms then move, by 4.5 amu^½ Å in mass-weighted distance, and give 1.53 eV to phonons, so the emission peaks at 2.06 eV. Of that relaxation, 0.39 eV is the correction for the cell's size, mostly for the ions' polarisation beyond it. The motion and its forces are only those within the cell. By the forces that set off that motion, the phonons' mean energy is 42 meV. That makes the band 0.60 eV wide at half its height in the cold, and 0.73 eV at 300 K. The classical barrier to capture and the Huang–Rhys factor are too sensitive to the small forces that were left on the initial structure to be given. Any error in HSE06's gap passes into these energies. Stiff modes rule the phonons' mean energy, so a Huang–Rhys factor made from it would be a lower bound. The hole is taken from its band's edge, though by this method it first traps itself in this crystal, by 0.86 eV, which would lower the zero-phonon line by as much. In our tests in GaN, this method's emission peaks were 0.15 to 0.9 eV too low.", "This method gives each carrier all of its band edge's move from r²SCAN to HSE06, or none of it, though a carrier may really take a part. Carriers that several atoms near the defect share are given none, which may leave the calculated state too low at a charge of +2 and +1. So the energy at a charge of +2 turns on that, and isn't settled.", "These numbers aren't settled, and are only for information. With the Fermi level at the valence-band top, the formation energy came out at 1.57 eV at a charge of +2.", "Cl₂, H₂ and O₂ are taken as no richer than at 1000 K and 1 bar, and all else is at 0 K. With the Fermi level less than 2.27 eV below the conduction-band bottom its energy is below zero, so it would form until it had pushed the Fermi level back.", "By this method, the last hole at a charge of +1 is bound hardly more deeply, if at all, than one that traps itself in the perfect crystal, which gains 0.86 eV with its self-interaction avoided. So it may belong or pass to the host, and that charge may not be stable. Each charge's spin was chosen at a k-point that splits degenerate levels, and in PBEsol unless another came close there, so a higher one may be the true one. Only its likeliest places were calculated, so a lower one may have been missed. Only the nearest neighbours are listed, so longer bonds may be left out. HSE06 often makes so wide a gap too narrow, by a few tenths of an eV or, in the widest, by over 2 eV, so levels may lie further from one edge or both than is given, and one just inside the true gap may be missed. The edges' error also passes into the formation energies of charged states, and of those with a shallow or localised carrier."], "on_the_method": {"known_error": "This sort of defect wasn't checked systematically, but donors' levels deeper than 0.1 eV were 0.4 eV from measured ones on average, and anion vacancies' 0.6 eV; formation energies were 0.5 eV off for Schottky and Frenkel pairs, nearly all in halides, and a like calculation of neutral oxygen vacancies was 0.8 eV off."}}, "run_times": {"this_property": ["Our DFT code, r²SCAN single point (8 atoms, 108 k-points): 7 s on 4 vCPUs (Intel Xeon).", "Our DFT code, HSE06 single point with band energies (8 atoms, 50 k-points, bands at 1 k-point): 7 s on 16 vCPUs (AMD EPYC).", "Our DFT code, r²SCAN single point with band energies (8 atoms, 192 k-points, bands at 4 k-points): 8 s on 4 vCPUs (Intel Xeon).", "Our DFT code, r²SCAN DFPT Γ-point phonons, permittivity and Born charges with their ground state (8 atoms, 108 k-points, further k-points of its own for the field's response): 23 s on 4 vCPUs (AMD EPYC).", "pydefect, finite-size charge corrections, 18 runs: 1 to 3 s each on 4 vCPUs (AMD EPYC), summing to 31 s.", "Its runs, timed or not, include those on the perfect crystal, and any on an element, but not those behind its hull of competing phases."]}}